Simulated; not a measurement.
{"formula": "Bi2SnS4", "space_group": "C2/m", "property": "band gap under pressure", "method": {"name": "r²SCAN+rVV10, from cells of slightly less and more volume with the shape and atoms relaxed, at 0 K", "program": "dft", "known_error": "In our tests of r²SCAN on nine mostly stiff crystals without moments, the gap's dE/d ln V was on average 1.0 eV from the measured one and its dE/dP 7 meV per GPa, though a soft crystal's error per GPa can be many times that."}, "notes": ["The remaining notes are on the crystal's structure and ground state.", "The ground state's two gaps alone don't show whether spin–orbit coupling has inverted the bands.", "Without spin–orbit coupling, the gap in r²SCAN+rVV10 of a compound of Pb, Bi or Po can be far wider than the real one, as it is in PbTe and Bi₂Te₃.", "With spin–orbit coupling a gap in r²SCAN+rVV10 is usually too narrow, unless the bands are inverted, so it needn't be nearer the real one than the gap without."], "caution": "Some of these results are doubtful; see the notes after them.", "structure": {"cell": {"a": 13.392, "b": 3.996, "c": 14.952, "beta": 116.84}, "sites": [["Bi", "4i", 0.2103, 0, 0.3654], ["Bi", "4i", 0.3456, 0, 0.145], ["Sn", "2a", 0, 0, 0], ["Sn", "2c", 0, 0, 0.5], ["S", "4i", -0.0005, 0, 0.8117], ["S", "4i", 0.1905, 0, 0.6931], ["S", "4i", 0.3308, 0, 0.9591], ["S", "4i", 0.389, 0, 0.5583]], "relaxed_in": "r²SCAN+rVV10", "starting_structure": "a calculated one from the Open Quantum Materials Database"}, "values": {"gap_slope_with_pressure_meV_per_GPa": -39.0, "gap_slope_with_log_volume_eV": 1.54, "least_direct_gap_slope_with_log_volume_eV": 3.13, "hydrostatic_bulk_modulus_GPa": 39.6}, "ground_state": {"method": "r²SCAN+rVV10", "program": "dft", "energy_above_hull_meV_per_atom": 45, "band_gap_eV": 0.8, "band_gap_with_spin_orbit_eV": 0.22, "magnetic_order": "none"}, "notes_on_the_results": {"notes": ["With 2% less and more volume (steps of 0.02 in ln V), and the shape and atoms relaxed, the pressure changes by +0.86 and −0.72 GPa, which is a bulk modulus of 39.6 GPa. Each 1% of volume changes a by 0.41%, b by 0.22% and c by 0.36%, and the angles too.", "The r²SCAN+rVV10 gap changes by −31 meV when squeezed and by +30 meV when stretched, so dE/d ln V is 1.54 eV and dE/dP is −39.0 meV per GPa.", "The least direct gap changes by −63 meV when squeezed and by +62 meV when stretched, so its dE/d ln V is 3.13 eV and its dE/dP is −79.0 meV per GPa.", "In this method a strain lowers the structure's energy, so it is mechanically unstable, and these results are for it with its symmetry kept.", "Spin–orbit coupling more than halves the gap in r²SCAN+rVV10, so these values, which leave it out, may be far off.", "The remaining notes are on the crystal's structure and ground state.", "Another structure of this formula, one built by analogy with a form of PbBi₂S₄, in space group Pnma, lies 23 meV per atom below the crystal."]}, "run_times": {"this_property": ["r²SCAN+rVV10 relaxation in a fixed cell, 9 runs (14 atoms, 135 k-points): from 17 s (3 steps) to 52 s (6 steps) on 16 vCPUs (Intel Xeon), summing to 4.7 min.", "r²SCAN+rVV10 single point with band energies, 3 runs (14 atoms, bands at 39 k-points): from 11 s (80 k-points) to 16 s (100 k-points) on 16 vCPUs (Intel Xeon), summing to 40 s.", "Together these used 86 vCPU-minutes."]}}